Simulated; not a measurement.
{"formula": "MnIn2Cl2F2", "space_group": "C2/m", "property": "refractive index and optical absorption", "method": {"name": "r²SCAN+U+rVV10 by independent particles, moved to HSE06's gap, without excitons, local fields, phonons or spin–orbit coupling", "program": "dft", "known_error": "We have no test on magnets, and in our tests on 54 other crystals with direct gaps over 1.2 eV, it missed the refractive index measured below the gap by 3% on average."}, "notes": ["In a magnet one shift for all transitions is crude, and those within an ion's own shell, which colour many such crystals, are missing. Local fields would lower the index and the absorption most for light polarised perpendicular to its layers. In our tests on four layered semiconductors, that index less the one within the layers was 0.2 to 0.6 too high, so a large birefringence may be half the real one, and a small one many times too small or of the wrong sign.", "Spin–orbit coupling, which is left out, may change the gap and this spectrum.", "The onsets share the error of HSE06's gap. We have no test on such magnets, and in our tests on 44 magnetic insulators of 3d metals HSE06 missed the measured gap by 0.7 eV on average.", "The remaining notes are on the crystal's structure and ground state.", "In our tests on five chlorides and bromides, the gap in r²SCAN with a U was up to 1.5 eV too narrow. We have tested no fluoride, whose gap may be several eV too narrow.", "r²SCAN+U+rVV10 can choose the wrong magnetic order, or give one to a crystal that really has none."], "structure": {"cell": {"a": 12.344, "b": 3.646, "c": 7.002, "beta": 107.66}, "sites": [["Mn", "2a", 0, 0, 0], ["In", "4i", 0.2137, 0, 0.7242], ["Cl", "4i", 0.4818, 0, 0.7425], ["F", "4i", 0.1774, 0, 0.0509]], "relaxed_in": "r²SCAN+U+rVV10 (U = 1.7 eV on Mn)", "starting_structure": "a calculated one from the Alexandria database"}, "values": {"refractive_index_at_long_wavelengths": 2.14, "electronic_permittivity": 4.57, "refractive_index_at_589_nm": 2.3, "refractive_index_at_589_nm_by_polarisation": {"at 48° from c": 2.09, "at 31° from a": 2.31, "along b": 2.47}, "birefringence_at_long_wavelengths": 0.243, "birefringence_at_589_nm": 0.384, "abbe_number": 8.3, "onset_of_direct_absorption_at_1_per_μm_eV": 3.07, "onset_above_band_gap_eV": 0.33, "onset_of_direct_absorption_at_10_per_μm_eV": 3.21, "direct_absorption_at_589_nm_per_μm": 0, "efficiency_of_an_ideal_solar_cell_0.5_μm_thick_by_direct_absorption_percent": 3.3}, "ground_state": {"method": "r²SCAN+U+rVV10", "program": "dft", "energy_above_hull_meV_per_atom": 28, "magnetic_order": "antiferromagnetic"}, "notes_on_the_results": {"notes": ["Every transition is moved up by 0.42 eV, which makes the least direct gap 3.07 eV, as in HSE06. The band gap in HSE06 is 2.74 eV, and without phonons nothing is absorbed between the two.", "The transition across r²SCAN+U+rVV10's least direct gap is allowed: its Kane energy 2|p|²/m is 2.37 eV, as a mean over polarisations.", "Some polarisation reaches 1 per μm at 3.07 eV, and at 3.51 eV all of them do, a spread of 0.44 eV. The first polarisation lies along b and the last at 49° from a, 89° apart.", "Up to 10 eV, the mean ε₂, smoothed by 0.1 eV, has peaks of 5.4 at 3.8 eV and 2.9 at 9.0 eV.", "Sunlight (AM1.5G) offers 3.6 mA/cm² above the band gap of 2.74 eV, of which a film 500 nm thick on a mirror, with no reflection at its front, absorbs 1.5 by direct transitions. With only the radiative loss of a perfect absorber with that gap, a film's efficiency would be 3.3%. With so indirect a gap a real film also absorbs with a phonon's help, as silicon does, and could be far more efficient."]}, "run_times": {"this_property": ["HSE06 single point with band energies (14 atoms, 36 k-points, bands at 8 k-points, spin-polarised): 37 s on 16 vCPUs (Intel Xeon).", "PBEsol+U single point (14 atoms, 8 k-points, spin-polarised): 12 s on 4 vCPUs (Intel Xeon).", "HSE06 single point (14 atoms, 36 k-points, spin-polarised): 19 s on 16 vCPUs (Intel Xeon).", "r²SCAN+U+rVV10 single point with independent-particle optics (14 atoms, 144 k-points, 72-point k-mesh for the optics, 136 bands, k·p interpolation between the k-points, spin-polarised): 87 s on 16 vCPUs (Intel Xeon).", "r²SCAN+U+rVV10 single point with independent-particle optics (14 atoms, 144 k-points, 1 k-point for the optics, 37 empty bands, spin-polarised): 28 s on 16 vCPUs (AMD EPYC).", "Together these used 46 vCPU-minutes."]}}